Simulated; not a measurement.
{"molecule": "AuI2", "what": "How gold diiodide ionises, takes up an electron and breaks into ions, in the gas", "formula": "AuI2", "about": "Each species is calculated as one molecule in vacuum, in its lowest form found. Molecules are chosen to fill series, and some have never been made.", "series": ["The ions of MI2, in the gas", "The ions of AuX2, in the gas", "The ions of AuIₙ, in the gas", "Ions by the loss of I from MI2, in the gas", "Ions by the loss of X from AuX2, in the gas", "Ions by the loss of I from AuIₙ, in the gas"], "method": {"program": "PySCF 2.15.1, with density fitting. Our own code converges most of its orbitals, by direct minimisation, moves the atoms, and does some of its sums in a faster order.", "structures": "Relaxed in ωB97X-D3(BJ) and def2-TZVP (def2-SVP on C and H past 12 atoms), with core potentials beyond Kr, and with diffuse s and p functions for an anion. Differences of its forces gave the harmonic vibrations. Hirshfeld's charges and spins rest on spherical, spin-restricted Hartree–Fock atoms in their ground configurations, with fractional fillings.", "search": "A neutral's shapes, conformers and spins were searched with the learned potential OrbMol-v2, and then with DFT. Each ion was relaxed in its likely spins, first in def2-SVP, from the neutral's structure, from forms that the potential proposed and, with up to 8 atoms, from stretched and bent ones. It's the lowest form that any start reached, even if its bonds changed. Other isomers weren't searched for, and may lie lower.", "energies": "Differences of single points on those structures, with all electrons and scalar relativity (X2C), in x2c-TZVPPall with diffuse s, p and d functions (on H, x2c-TZVPall with a diffuse s). Each electronic state is the lowest found in ωB97X-D3(BJ), and the other methods start from it. Open shells are unrestricted, and so is a singlet where that was found to lower it. The main method is ωB97M-V, whose VV10 term is added after convergence, and B2GP-PLYP is a double hybrid. Each species has the spin that is lowest in ωB97M-V, unless all three other functionals put another lower. PBE0, and r²SCAN more so, tend to spread a hole or an extra electron too widely, which makes such ions too stable. An anion counts only if it holds its electron, in ωB97M-V and at its own structure, since the energy of one that doesn't depends on the basis.", "CCSD(T)": "On BHandHLYP's determinant of the same state, in x2c-QZVPPall with diffuse s to f functions (on H, x2c-TZVPPall with diffuse s and p). The empty orbitals are cut to the natural ones with fillings over about 10⁻⁴, and MP2 adds the rest. The valence is correlated, with the outer core of groups 1 to 12 and the filled d shell of groups 13 and 14. It isn't extrapolated to a complete basis.", "shared_terms": "Every method's value includes the same spin–orbit shift, from two-component X2C with Boettger's screening, in a split-valence basis, with 30% exact and 70% non-collinear Slater exchange, whose spin part is scaled where a transition metal's spin would otherwise change. In tests that scaling itself lowered a state by up to 0.14 eV (2% of an ionisation energy), and which states had it isn't recorded. The shift can also miss much of a degenerate level's lowering, which matters most in small radicals of heavy metals. Adiabatic values and thresholds are for 0 K, with the same unscaled zero-point energies. Vertical ones have none. An affinity is positive where the anion lies below the neutral.", "neutrals_whose_search_was_refined_in_PBE0-D3(BJ)_in_dft": ["AuI"]}, "checks_against_measurements": ["On 24 measured vertical ionisation energies of transition metals' compounds (d⁰ and d¹⁰ halides and oxides, metallocenes and two carbonyls), ωB97M-V is off by a mean of 0.22 eV (2.3%), which passes the limit of 5% that was set beforehand, as do its trends. It had no case like this one, so this counts as unchecked.", "On 23 measured adiabatic ionisation energies of transition metals' compounds (small oxides, carbonyls, Cp compounds and three monofluorides), ωB97M-V is off by a mean of 0.22 eV (2.9%), which passes the limit of 5% that was set beforehand, as do its trends. It had no case like this one, so this counts as unchecked.", "On 36 measured adiabatic electron affinities of transition metals' compounds (mostly oxides and carbonyls, with only two halides), ωB97M-V is off by a mean of 0.20 eV (9.8%), which passes the limit of 12% that was set beforehand, as do its trends. It had no case like this one, so this counts as unchecked.", "On 14 measured vertical detachment energies (two thirds of them of metal halides' closed-shell anions), ωB97M-V is off by a mean of 0.13 eV (2.7%), but that is too few to judge. It gave no value for 1 more. Its mean signed error is -2.0%, and its largest is 0.22 eV. Its differences between related molecules are 17% off, and 5 of the 5 that are clearly not zero have the right sign. The other methods' mean errors are PBE0-D3(BJ) 11.1% on 14, r²SCAN-D4 15.0% on 14, B2GP-PLYP-D3(BJ) 5.4% on 14, CCSD(T) 1.2% on 14.", "On 16 measured thresholds of dissociative ionisation (of halomethanes, three hydrides and three carbonyls), ωB97M-V is off by a mean of 0.25 eV (2.1%), which passes the limit of 3% that was set beforehand, as do its trends. It had no case like this one, so this counts as unchecked.", "Vertical affinities and the other thresholds have no check of their own."], "check_of_the_search": "120 of these molecules, of up to 25 atoms, were drawn at random and calculated again from other starts, with twice the search. Of 63 main-group ones, 59 kept their ionisation energies and adiabatic affinity within 0.05 eV (about 0.5% of an ionisation energy), and in 1 a value changed by over 0.2 eV or only one search found the ion. Of 57 with a transition metal, 54 kept their ionisation energies and adiabatic affinity within 0.05 eV (about 0.5% of an ionisation energy), and in none a value changed by over 0.2 eV or only one search found the ion.", "check_in_a_second_code": "Psi4 1.11 repeated ωB97M-V's single points for 56 small molecules drawn at random, from its own first guess and with no search for the electronic state. Of 99 adiabatic ionisation energies and affinities, 88 agree within 0.02 eV (about 0.2% of an ionisation energy, or 1% of an affinity), and 9 differ by over 0.1 eV. In 8 of those Psi4's total energies are the higher, as they would be if it stopped in a higher state. The median difference is 0.3 meV. ", "doubts": ["ωB97X-D3(BJ)'s bonds from iodine to heavy atoms are often 1 to 2% shorter than PBE0-D3(BJ)'s, and probably too short and stiff. We estimate that this lowers every method's vertical affinity and detachment energy by about 0.05 eV for each iodine, and by up to 0.3 eV (10 to 17%) in SnI4.", "Some of these results are doubtful; see the notes after them."], "ionisation": {"vertical_ionisation_energy": {"eV": {"ωB97M-V": 8.67, "PBE0-D3(BJ)": 8.89, "r²SCAN-D4": 8.75, "B2GP-PLYP-D3(BJ)": 8.89, "CCSD(T)": 8.8}, "agreement": "They agree on its sign, and span 0.22 eV (3% of ωB97M-V's).", "of_which_eV": {"spin–orbit": -0.28}}, "adiabatic_ionisation_energy": {"eV": {"ωB97M-V": 8.61, "PBE0-D3(BJ)": 8.87, "r²SCAN-D4": 8.75, "B2GP-PLYP-D3(BJ)": 8.84, "CCSD(T)": 8.76}, "agreement": "They agree on its sign, and span 0.26 eV (3% of ωB97M-V's).", "of_which_eV": {"zero-point": 0.0, "spin–orbit": -0.3}}, "the_ion's_relaxation_from_the_neutral's_structure_in_ωB97M-V_eV": -0.04, "the_orbital_that_is_emptied_in_ωB97M-V": {"percent_on": {"I 5p": 92, "Au 5d": 8}, "rms_radius_Å": 2.8, "without_that_electron_it_is_a": "triplet"}}, "attachment": {"vertical_electron_affinity": {"eV": {"ωB97M-V": 4.14, "PBE0-D3(BJ)": 3.79, "r²SCAN-D4": 3.6, "B2GP-PLYP-D3(BJ)": 3.9, "CCSD(T)": 4.06}, "agreement": "They agree on its sign, and span 0.54 eV (13% of ωB97M-V's).", "of_which_eV": {"spin–orbit": -0.38}}, "adiabatic_electron_affinity": {"eV": {"ωB97M-V": 4.25, "PBE0-D3(BJ)": 3.88, "r²SCAN-D4": 3.7, "B2GP-PLYP-D3(BJ)": 4.0, "CCSD(T)": 4.14}, "agreement": "They agree on its sign, and span 0.55 eV (13% of ωB97M-V's).", "of_which_eV": {"zero-point": 0.0, "spin–orbit": -0.38}}, "anion's_vertical_detachment_energy": {"eV": {"ωB97M-V": 4.29, "PBE0-D3(BJ)": 3.91, "r²SCAN-D4": 3.71, "B2GP-PLYP-D3(BJ)": 4.04, "CCSD(T)": 4.19}, "agreement": "They agree on its sign, and span 0.58 eV (14% of ωB97M-V's).", "of_which_eV": {"spin–orbit": -0.38}}, "the_ion's_relaxation_from_the_neutral's_structure_in_ωB97M-V_eV": -0.11, "the_extra_electron's_orbital_in_the_relaxed_anion_in_ωB97M-V": {"percent_on": {"I 5p": 79, "Au 5d": 21}, "rms_radius_Å": 2.7, "without_that_electron_it_is_a": "doublet"}}, "breaking": {"a_threshold_is": "The least energy that an electron has to bring, for two parts at rest in their lowest forms. An ion can appear later than that, since no barrier or rate of breaking is calculated, and attachment happens only at the molecule's resonances, which aren't calculated either. A negative threshold means that the step gives out energy. To break a bond into neutrals or an ion pair, an electron usually has to excite the molecule first, which can take several eV more than the energy given. Only the breaks that are listed were calculated, and another, such as one within a ligand or the loss of H2 or HX, may need less.", "breaks": [{"parts": [{"species": "AuI", "name": "gold monoiodide", "spins": {"AuI": "singlet", "AuI⁺": "doublet", "AuI⁻": "doublet"}, "in_ωB97M-V_eV": {"adiabatic ionisation energy": 8.92, "adiabatic electron affinity": 2.0}}, {"species": "I", "name": "iodine atom", "spins": {"I": "doublet", "I⁺": "triplet", "I⁻": "singlet"}, "in_ωB97M-V_eV": {"adiabatic ionisation energy": 10.32, "adiabatic electron affinity": 2.92}}], "thresholds": [{"bond dissociation energy at 0 K": "AuI2 → AuI + I", "eV": {"ωB97M-V": 1.62, "PBE0-D3(BJ)": 2.06, "r²SCAN-D4": 2.33, "B2GP-PLYP-D3(BJ)": 1.96, "CCSD(T)": 1.77}, "agreement": "They agree on its sign, and span 0.71 eV (44% of ωB97M-V's).", "of_which_eV": {"zero-point": -0.02, "spin–orbit": 0.1}}, {"dissociative ionisation": "e⁻ + AuI2 → AuI⁺ + I + 2 e⁻", "eV": {"ωB97M-V": 10.54, "PBE0-D3(BJ)": 11.08, "r²SCAN-D4": 11.37, "B2GP-PLYP-D3(BJ)": 10.99, "CCSD(T)": 10.81}, "agreement": "They agree on its sign, and span 0.83 eV (8% of ωB97M-V's).", "of_which_eV": {"zero-point": -0.02, "spin–orbit": -0.24}, "dissociation_energy_of_AuI2⁺_into_these_in_ωB97M-V_eV": 1.93}, {"dissociative ionisation": "e⁻ + AuI2 → AuI + I⁺ + 2 e⁻", "eV": {"ωB97M-V": 11.94, "PBE0-D3(BJ)": 12.42, "r²SCAN-D4": 12.71, "B2GP-PLYP-D3(BJ)": 12.23, "CCSD(T)": 12.02}, "agreement": "They agree on its sign, and span 0.77 eV (6% of ωB97M-V's).", "of_which_eV": {"zero-point": -0.02, "spin–orbit": -0.1}, "dissociation_energy_of_AuI2⁺_into_these_in_ωB97M-V_eV": 3.33}, {"dissociative attachment": "e⁻ + AuI2 → AuI⁻ + I", "eV": {"ωB97M-V": -0.38, "PBE0-D3(BJ)": -0.01, "r²SCAN-D4": 0.11, "B2GP-PLYP-D3(BJ)": -0.1, "CCSD(T)": -0.32}, "agreement": "They disagree on its sign, and span 0.49 eV (129% of ωB97M-V's).", "of_which_eV": {"zero-point": -0.02, "spin–orbit": 0.1}, "dissociation_energy_of_AuI2⁻_into_these_in_ωB97M-V_eV": 3.87}, {"dissociative attachment": "e⁻ + AuI2 → AuI + I⁻", "eV": {"ωB97M-V": -1.31, "PBE0-D3(BJ)": -0.91, "r²SCAN-D4": -0.68, "B2GP-PLYP-D3(BJ)": -0.95, "CCSD(T)": -1.17}, "agreement": "They agree on its sign, and span 0.63 eV (48% of ωB97M-V's).", "of_which_eV": {"zero-point": -0.02, "spin–orbit": 0.41}, "dissociation_energy_of_AuI2⁻_into_these_in_ωB97M-V_eV": 2.94}, {"ion pair": "e⁻ + AuI2 → AuI⁺ + I⁻ + e⁻", "eV": {"ωB97M-V": 7.61, "PBE0-D3(BJ)": 8.11, "r²SCAN-D4": 8.36, "B2GP-PLYP-D3(BJ)": 8.08, "CCSD(T)": 7.87}, "agreement": "They agree on its sign, and span 0.75 eV (10% of ωB97M-V's).", "of_which_eV": {"zero-point": -0.02, "spin–orbit": 0.06}}]}], "notes": ["In ωB97M-V the lowest dissociative ionisation here is e⁻ + AuI2 → AuI⁺ + I + 2 e⁻, at 10.54 eV. It's the lowest in the other methods too.", "In ωB97M-V the lowest dissociative attachment here is e⁻ + AuI2 → AuI + I⁻, at -1.31 eV. It's the lowest in the other methods too."]}, "structures": [{"species": "AuI2", "spin": "doublet", "⟨S²⟩_in_ωB97M-V": 0.76, "starts_relaxed": {"by the learned potential": 8, "by DFT": 5}, "in_ωB97X-D3(BJ)": {"parts": [{"part": "Au", "count": 1, "Hirshfeld_charge_e": 0.17, "Hirshfeld_spin": 0.21}, {"part": "I", "count": 2, "distances_Å": {"Au–I": 2.484}, "Hirshfeld_charge_e": -0.09, "Hirshfeld_spin": 0.39}], "angles_degrees": {"I–Au–I": [180]}, "zero_point_energy_eV": 0.032, "harmonic_wavenumbers_cm⁻¹": "24 59 182 255", "atoms_Å": "Au 0.000 0.000 0.000; I -1.147 1.397 1.703; I 1.147 -1.396 -1.704"}}, {"species": "AuI2⁺", "spin": "triplet", "⟨S²⟩_in_ωB97M-V": 2.01, "spins_relaxed": ["singlet", "triplet"], "electronic_energies_of_other_low_spins_over_this_one_eV": {"singlet": {"ωB97M-V": 0.01, "PBE0-D3(BJ)": 0.05, "r²SCAN-D4": 0.16, "B2GP-PLYP-D3(BJ)": 0.02, "note": "This is a mixture of spins (⟨S²⟩ is 1.01 in ωB97M-V), so the pure singlet's gap may differ much. It's probably about twice as large."}}, "starts_relaxed": {"by the learned potential": 36, "by DFT": 13}, "in_ωB97X-D3(BJ)": {"parts": [{"part": "Au", "count": 1, "Hirshfeld_charge_e": 0.26, "Hirshfeld_spin": 0.18}, {"part": "I", "count": 2, "distances_Å": {"Au–I": 2.525}, "Hirshfeld_charge_e": 0.37, "Hirshfeld_spin": 0.91}], "angles_degrees": {"I–Au–I": [179]}, "zero_point_energy_eV": 0.028, "harmonic_wavenumbers_cm⁻¹": "43 44 155 213", "atoms_Å": "Au 0.000 0.000 0.000; I -1.141 1.440 1.732; I 1.168 -1.435 -1.718"}}, {"species": "AuI2⁻", "spin": "singlet", "starts_relaxed": {"by the learned potential": 20, "by DFT": 6}, "in_ωB97X-D3(BJ)": {"parts": [{"part": "Au", "count": 1, "Hirshfeld_charge_e": -0.03}, {"part": "I", "count": 2, "distances_Å": {"Au–I": 2.559}, "Hirshfeld_charge_e": -0.48}], "angles_degrees": {"I–Au–I": [180]}, "zero_point_energy_eV": 0.03, "harmonic_wavenumbers_cm⁻¹": "54 54 158 217", "atoms_Å": "Au 0.000 0.000 0.000; I -1.189 1.437 1.752; I 1.188 -1.438 -1.753"}}], "notes_on_the_results": {"doubts": ["The spin–orbit shift, which is only rough for a transition metal's ions, is 0.41 eV for e⁻ + AuI2 → AuI + I⁻ (and over 0.3 eV for the anion's vertical detachment energy, the vertical electron affinity and the adiabatic electron affinity).", "The singlet of AuI2⁺ lies too close to its triplet to be sure of its spin."]}, "run_times": ["search over shapes, conformers and spins, with the learned potential OrbMol-v2 (3 atoms): 9 s on 4 vCPUs (AMD EPYC).", "ωB97X-D3(BJ) relaxations of a neutral species, with its vibrations, and its single points in four functionals and with spin–orbit coupling, and its ions at that structure, its Hartree–Fock orbitals and its dipole in small fields, in PySCF (3 atoms): 776 s on 8 vCPUs (AMD EPYC).", "CCSD(T) in a quadruple-zeta basis, in PySCF, 6 runs (3 atoms): 126 to 595 s each on 16 vCPUs (AMD EPYC, Intel Xeon).", "search over the ions' shapes, conformers and spins, with the learned potential OrbMol-v2 (3 atoms): 17 s on 4 vCPUs (Intel Xeon).", "ωB97X-D3(BJ) relaxations of a cation, with its vibrations, and its single points in four functionals and with spin–orbit coupling, in PySCF (3 atoms): 501 s on 8 vCPUs (AMD EPYC).", "ωB97X-D3(BJ) relaxations of an anion, with its vibrations, and its single points in four functionals and with spin–orbit coupling, in PySCF (3 atoms): 411 s on 8 vCPUs (AMD EPYC).", "ωB97X-D3(BJ) relaxations of a neutral species, with its vibrations, and its single points in four functionals and with spin–orbit coupling, and its ions at that structure, its Hartree–Fock orbitals and its dipole in small fields, in PySCF, 2 runs (1 to 2 atoms): 43 to 508 s each on 4 vCPUs (AMD EPYC, Intel Xeon).", "CCSD(T) in a quadruple-zeta basis, in PySCF, 3 runs (2 atoms): 121 to 269 s each on 8 vCPUs (AMD EPYC).", "ωB97X-D3(BJ) relaxations of a cation, with its vibrations, and its single points in four functionals and with spin–orbit coupling, in PySCF, 2 runs (1 to 2 atoms): 61 to 257 s each on 4 vCPUs (AMD EPYC).", "ωB97X-D3(BJ) relaxations of an anion, with its vibrations, and its single points in four functionals and with spin–orbit coupling, in PySCF, 2 runs (1 to 2 atoms): 39 to 214 s each on 4 vCPUs (AMD EPYC, Intel Xeon).", "CCSD(T) in a quadruple-zeta basis, in PySCF, 3 runs (1 atoms): 11 to 45 s each on 4 vCPUs (AMD EPYC)."]}